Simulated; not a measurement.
{"formula": "Mn3InC", "space_group": "Pm-3m", "property": "phonon spectrum", "method": {"name": "harmonic phonons by finite displacements in r²SCAN", "program": "The DFT code for the forces and phonopy 4.13 for the interpolation, with our own scripts for the force constants and sums", "known_error": "In our tests on crystals that r²SCAN makes magnetic metals, the highest optical frequency at Γ, without any longitudinal shift, was typically 4% from the measured one and at worst 19% (12 crystals), but it gave a stable ferromagnet (hcp Co) a large imaginary mode in two programs."}, "notes": ["The force constants are from frozen waves at 6 distinct wavevectors, on a superlattice that is at least 8 Å across.", "Its magnetic state has less symmetry than its space group, as has any distortion that comes with it, which can split modes, and where it makes two kinds of one named point, the softer is listed.", "The electrons are smeared by 0.15 eV, which weakens any anomaly that comes from the Fermi surface.", "On a superlattice under 10 Å across the displacements may be off by 5% or more, since it has few of the long waves on which they rest.", "The sums over the modes are given whether or not the crystal survives to each temperature, and leave out anharmonicity, thermal expansion, the electrons' part and the spins' part.", "The k-points can move a metal's low modes far: in our tests a denser mesh raised one by half in one metal, and made a large imaginary one real in another.", "An instability that the Fermi surface causes between the calculated wavevectors could be missed, as could a weak one to a uniform strain.", "The Debye temperature is that of a Debye spectrum with the same mean frequency, and can lie far from the usual one, which rests on the sound waves.", "The dispersion's lines are in the reciprocal axes of the conventional cell, and run from Γ up to the wave that doubles the primitive cell. A point with * is interpolated, which is least sure for the lowest branches, and can make a real mode imaginary. On a superlattice under 10 Å across, a low mode with * can be off by half or more, as one was in our test of HfVGe. The moments make some equivalent directions unlike. Each line is only one of those, and its indices don't say which.", "The remaining notes are on the crystal's structure and ground state.", "r²SCAN can give a metal moments that are too large, or that the real one lacks, and can choose the wrong order.", "r²SCAN's large moments on Mn made several metals' volumes over 5% too large in our tests."], "caution": "The crystal's structure or ground state is in some doubt; see the notes after the results.", "structure": {"cell": {"a": 4.085}, "sites": [["Mn", "3c", 0, 0.5, 0.5], ["In", "1a", 0, 0, 0], ["C", "1b", 0.5, 0.5, 0.5]], "relaxed_in": "r²SCAN", "starting_structure": "a calculated one from the Materials Project"}, "values": {"has_imaginary_modes": false, "highest_frequency_cm-1": 654, "optical_frequencies_at_gamma_cm-1": [150, 150, 158, 180, 188, 188, 230, 233, 233, 566, 566, 633], "frequencies_at_zone_boundary_cm-1": {"M": [92, 101, 120, 124, 159, 161, 174, 185, 194, 214, 221, 315, 526, 549, 645], "R": [97, 97, 100, 138, 138, 143, 216, 226, 226, 231, 240, 338, 509, 509, 636], "X": [98, 106, 122, 125, 133, 171, 180, 185, 189, 205, 215, 264, 544, 561, 611]}, "dispersion_cm-1": {"(ζ, 0, 0)": {"ζ = 0": [0, 0, 0, 150, 150, 158, 180, 188, 188, 230, 233, 233, 566, 566, 633], "ζ = 1/8*": [30, 31, 54, 148, 156, 157, 179, 186, 187, 227, 231, 235, 563, 565, 630], "ζ = 1/4*": [60, 61, 95, 143, 151, 170, 177, 182, 187, 219, 225, 242, 556, 563, 622], "ζ = 3/8*": [85, 89, 119, 133, 140, 174, 178, 183, 188, 210, 218, 256, 548, 562, 614], "ζ = 1/2": [98, 106, 122, 125, 133, 171, 180, 185, 189, 205, 215, 264, 544, 561, 611]}, "(ζ, ζ, 0)": {"ζ = 0": [0, 0, 0, 150, 150, 158, 180, 188, 188, 230, 233, 233, 566, 566, 633], "ζ = 1/8*": [43, 45, 74, 154, 155, 156, 177, 181, 191, 224, 230, 235, 562, 562, 627], "ζ = 1/4*": [79, 82, 117, 150, 160, 166, 168, 175, 200, 208, 226, 251, 549, 551, 612], "ζ = 3/8*": [99, 113, 118, 135, 145, 161, 182, 184, 188, 210, 228, 280, 532, 533, 600], "ζ = 1/2": [114, 114, 117, 127, 155, 157, 157, 191, 191, 214, 232, 296, 523, 523, 595]}, "(ζ, ζ, ζ)": {"ζ = 0": [0, 0, 0, 150, 150, 158, 180, 188, 188, 230, 233, 233, 566, 566, 633], "ζ = 1/8*": [51, 54, 91, 153, 153, 162, 174, 180, 189, 225, 227, 237, 559, 560, 630], "ζ = 1/4*": [83, 92, 128, 143, 151, 155, 184, 194, 200, 216, 221, 269, 542, 543, 628], "ζ = 3/8*": [95, 101, 111, 136, 142, 143, 210, 216, 218, 223, 230, 317, 520, 520, 633], "ζ = 1/2": [97, 97, 100, 138, 138, 143, 216, 226, 226, 231, 240, 338, 509, 509, 636]}}, "density_of_states": {"bin_width_cm-1": 40, "percent_of_modes": [0, 3, 15, 18, 19, 18, 3, 3, 0, 0, 0, 0, 1, 12, 1, 5, 2]}, "mean_frequency_cm-1": 249, "mean_frequency_by_element_cm-1": {"Mn": 194, "In": 123, "C": 540}, "debye_temperature_of_the_mean_frequency_K": 478, "widest_gap_cm-1": 171, "branch_groups": [{"branches": 12, "range_cm-1": [0, 338], "kinetic_energy_percent": {"Mn": 73, "In": 25}}, {"branches": 2, "range_cm-1": [509, 566], "kinetic_energy_percent": {"C": 92}}, {"branches": 1, "range_cm-1": [595, 654], "kinetic_energy_percent": {"C": 93}}], "zero_point_energy_meV_per_atom": 46.3, "vibrational_free_energy_meV_per_atom": {"50 K": 46, "100 K": 44, "200 K": 29, "298 K": 6, "600 K": -107, "1000 K": -314}, "vibrational_entropy_J_per_K_mol_atoms": {"50 K": 1.9, "100 K": 7.9, "200 K": 19.0, "298 K": 27.1, "600 K": 43.2, "1000 K": 55.6}, "isochoric_heat_capacity_J_per_K_mol_atoms": {"50 K": 4.9, "100 K": 12.6, "200 K": 19.0, "298 K": 21.5, "600 K": 23.9, "1000 K": 24.6}, "isochoric_specific_heat_at_298_K_J_per_g_K": 0.369, "mean_on_site_force_constant_N_per_m": {"Mn": 143, "In": 112, "C": 215}, "rms_displacement_along_one_axis_at_298_K_Å": {"Mn": 0.076, "In": 0.076, "C": 0.072}, "rms_displacement_along_one_axis_at_0_K_Å": {"Mn": 0.043, "In": 0.036, "C": 0.054}}, "ground_state": {"method": "r²SCAN", "program": "dft", "energy_above_hull_meV_per_atom": 0, "magnetic_order": "antiferromagnetic", "kind_of_order_is_decided_in_this_method": false}, "notes_on_the_results": {"notes": ["The zone's boundary is listed only where a wave doubles the cell. The softest mode there has 67% of its kinetic energy on In and 33% on Mn.", "The forces are those of its calculated antiferromagnetic order at 0 K.", "The remaining notes are on the crystal's structure and ground state.", "The magnetic order is undecided, since the lowest states are too close to rank with confidence.", "In its magnetic order, a distortion strains the crystal by up to 1.9% and shifts atoms by up to 0.02 Å, which is averaged out in the structure that is given."]}, "run_times": {"this_property": ["r²SCAN single point, 29 runs (spin-polarised): from 18 s (10 atoms, 720 k-points) to 2.3 min (20 atoms, 360 k-points) on 16 vCPUs, summing to 41 min.", "phonopy, phonon spectrum and thermal properties from given force constants (5 atoms): 1 s on 4 vCPUs (Intel Xeon).", "phonopy, phonon density of states from given force constants (5 atoms): 1 s on 4 vCPUs (Intel Xeon).", "phonopy, phonon dispersion from given force constants (5 atoms): 1 s on 4 vCPUs (Intel Xeon).", "Together these used 11 vCPU-hours."]}}